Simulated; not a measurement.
{"formula": "Cu2HgSnSe4", "space_group": "I-42m", "property": "lattice thermal conductivity", "of": {"temperature_K": 300}, "method": {"name": "the phonons' Boltzmann equation with three-phonon, four-phonon and isotope scattering but none by electrons, and wave-like tunnelling between branches, on forces from r²SCAN", "program": "The DFT code, phono3py 4.13 and FourPhonon 1.3, with our own scripts for the force constants", "known_error": "In our test of r²SCAN near 300 K on 7 crystals with such strongly damped phonons, it was typically a factor of 1.4 from the measured value, and mostly too low. None of those was a metal or a magnet, or held hydrogen."}, "notes": ["The conductivity is a mean over directions, for the perfect lattice as it is at 0 K, whether or not that survives to this temperature.", "The force constants were fitted to the forces in 140 randomly displaced supercells, without the long-range forces of Born charges, which need a gap.", "In r²SCAN the crystal has no gap, or one of under 0.1 eV. Heat that electrons carry, which is most of a good metal's, is left out, and so is their scattering of phonons. In our test, InAs, InSb and black phosphorus, whose calculated gaps are under 0.1 eV, came within 13% of their measured conductivities. Cu, TiC and θ-TaN came within 15% of the lattice's part in published calculations that have that scattering, but W was 4 times as high. Al was about 2 to 3.5 times as high as published even without it. TiN, HfN, TaC and NbC, which were checked for their high values, were 4 to 9 times as high as published lattice parts.", "The strongest bonds set the cubic forces' share, which says little of a loosely held atom.", "The carriers' medians are weighted by the heat that each mode carries, and that of the free path needn't be the product of the other two. These medians follow whichever modes still carry the heat, so more scattering can raise them.", "Branches are counted from the lowest at each wavevector.", "The phonons' mesh has 1,210 wavevectors, and a listed mode's share of the heat is that of all its equivalent wavevectors together. The modes nearest Γ also stand for the longer waves that the mesh misses, so their shares, and those of the lowest frequencies, depend on the mesh. The four-phonon rates are sampled at random, so the lifetime and share of a mode that is scattered mostly that way can be far off.", "Tunnelling between branches is in the conductivity, and is left out of the shares of the heat and of the medians. Tunnelling isn't calculated again for any figure in grains, with one isotope or without four-phonon scattering.", "The grains' walls are taken to scatter every phonon.", "The heat capacity and the diffusivity too are the vibrations' alone.", "The supercells' electrons are smeared by 0.2 eV, which weakens any anomaly that comes from the Fermi surface.", "Wavevectors q are in the reciprocal axes of the conventional cell.", "The values leave out spin–orbit coupling.", "The remaining notes are on the crystal's structure and ground state.", "r²SCAN puts Cu's and Ag's filled d levels too high, so such a compound's gap is typically 0.6 to 1.1 eV too narrow, and can close."], "caution": "Some of these results are doubtful; see the notes after them.", "values": {"conductivity_W_per_m_K": 1.8, "conductivity_by_axis_W_per_m_K": {"a": 1.9, "b": 1.9, "c": 1.5}, "isotopically_pure_conductivity_W_per_m_K": 1.8, "conductivity_in_100_nm_grains_W_per_m_K": 1.0, "lattice_thermal_diffusivity_mm2_per_s": 1.1, "isochoric_heat_capacity_MJ_per_m3_K": 1.62, "heat_carriers": {"median_free_path_nm": 76, "median_speed_km_per_s": 1.8, "median_lifetime_ps": 42, "percent_of_heat_capacity_that_carries_half_the_heat": 0.35}, "frequency_below_which_heat_is_carried_cm-1": {"50%": 20, "90%": 83}, "percent_of_heat_by_frequency_cm-1": {"0 to 20": 50, "20 to 30": 16, "30 to 40": 4, "40 to 50": 5, "50 to 60": 4, "60 to 70": 5, "70 to 80": 5, "80 to 90": 5, "90 to 100": 3, "over 100": 4}, "percent_of_heat_by_branch": {"1": 32, "2": 28, "3": 10, "4": 4, "5": 3, "6": 2, "7 to 24": 21}, "modes_that_carry_the_most_heat": [{"branch": 2, "at": "q = (1/11, 0, 0)", "equivalent_wavevectors": 4, "frequency_cm-1": 11, "speed_km_per_s": 2.1, "lifetime_ps": 250, "percent_of_heat": 7.7}, {"branch": 1, "at": "q = (1/11, 0, 0)", "equivalent_wavevectors": 4, "frequency_cm-1": 11, "speed_km_per_s": 2.0, "lifetime_ps": 180, "percent_of_heat": 5.1}, {"branch": 1, "at": "q = (1/11, 0, 1/5)", "equivalent_wavevectors": 8, "frequency_cm-1": 11, "speed_km_per_s": 1.3, "lifetime_ps": 200, "percent_of_heat": 4.8}, {"branch": 2, "at": "q = (1/11, 0, 1/5)", "equivalent_wavevectors": 8, "frequency_cm-1": 16, "speed_km_per_s": 1.9, "lifetime_ps": 77, "percent_of_heat": 3.7}, {"branch": 3, "at": "q = (0, 0, 1/5)", "equivalent_wavevectors": 2, "frequency_cm-1": 20, "speed_km_per_s": 3.3, "lifetime_ps": 77, "percent_of_heat": 3.5}, {"branch": 3, "at": "q = (1/11, 0, 0)", "equivalent_wavevectors": 4, "frequency_cm-1": 18, "speed_km_per_s": 3.3, "lifetime_ps": 38, "percent_of_heat": 3.0}, {"branch": 2, "at": "q = (1/11, 1/11, 0)", "equivalent_wavevectors": 4, "frequency_cm-1": 15, "speed_km_per_s": 2.0, "lifetime_ps": 120, "percent_of_heat": 3.0}, {"branch": 1, "at": "q = (1/11, 1/11, 1/5)", "equivalent_wavevectors": 8, "frequency_cm-1": 15, "speed_km_per_s": 1.4, "lifetime_ps": 120, "percent_of_heat": 2.8}], "heat_capacity_weighted_anharmonic_linewidth_percent_of_frequency": 5.4, "cubic_forces_at_classical_thermal_displacements_percent_of_harmonic": 24, "four_phonon_percent_of_heat_carrying_phonons_scattering": 29, "tunnelling_percent_of_conductivity": 5}, "structure": {"cell": {"a": 5.864, "c": 11.482}, "sites": [["Cu", "4d", 0, 0.5, 0.25], ["Hg", "2a", 0, 0, 0], ["Sn", "2b", 0, 0, 0.5], ["Se", "8i", 0.2425, 0.2425, 0.3582]], "relaxed_in": "r²SCAN", "starting_structure": "a measured one from the Crystallography Open Database"}, "ground_state": {"method": "r²SCAN", "program": "dft", "energy_above_hull_meV_per_atom": 0, "magnetic_order": "none"}, "notes_on_the_results": {"notes": ["The conductivity would be 48% higher without four-phonon scattering, and 1% lower in the relaxation-time approximation.", "Our own correction for the longest sound waves, which phono3py's mesh samples poorly, gives 16% of the conductivity.", "At 300 K its phonons are strongly damped. Heat then also shifts their frequencies, which is left out, and can change the value by a third or more.", "A separate calculation of its harmonic spectrum, by frozen waves, found no imaginary mode at its own wavevectors."]}, "run_times": {"this_property": ["Drawing of randomly displaced supercells: 1 s on 4 vCPUs (Intel Xeon).", "r²SCAN single point, 144 runs: from 12 s (24 atoms, 32 k-points) to 69 s (40 atoms, 60 k-points) on 16 vCPUs, summing to 71 min.", "phono3py and FourPhonon, phonon Boltzmann transport with three-phonon scattering and randomly sampled four-phonon processes, after a fit of force constants to given forces (8 atoms, 1,210 three-phonon q-points): 3.0 min on 16 vCPUs (AMD EPYC).", "Together these used 20 vCPU-hours."]}}